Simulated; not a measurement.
{"formula": "Al2Si2O5(OH)4", "space_group": "P1", "property": "band gap under pressure", "method": {"name": "r²SCAN+rVV10, from cells of slightly less and more volume with the shape and atoms relaxed, at 0 K", "program": "dft", "known_error": "In our tests of r²SCAN on nine mostly stiff crystals without moments, the gap's dE/d ln V was on average 1.0 eV from the measured one and its dE/dP 7 meV per GPa, though a soft crystal's error per GPa can be many times that."}, "notes": ["Its molecules, chains or layers are only weakly bound to one another, so the modulus, and any slope per GPa, is rough.", "The remaining notes are on the crystal's structure and ground state.", "The gap in r²SCAN+rVV10 is typically 20 to 30% too narrow, by our tests."], "values": {"gap_slope_with_pressure_meV_per_GPa": 38.9, "gap_slope_with_log_volume_eV": -2.46, "least_direct_gap_slope_with_log_volume_eV": -3.17, "hydrostatic_bulk_modulus_GPa": 63.2}, "measured": ["Measured: bulk modulus 47.9 GPa (kaolinite)."], "structure": {"cell": {"a": 5.142, "b": 5.141, "c": 7.338, "alpha": 74.44, "beta": 84.5, "gamma": 60.2}, "sites": [["Al", "1a", 0, 0, 0], ["Al", "1a", 0.3291, 0.3293, 0.0018], ["H", "1a", 0.3462, 0.5685, 0.2603], ["H", "1a", 0.4642, 0.9179, 0.8512], ["H", "1a", 0.6849, 0.8898, 0.2617], ["H", "1a", 0.9601, 0.2766, 0.2491], ["Si", "1a", 0.0055, 0.8013, 0.6126], ["Si", "1a", 0.6626, 0.4582, 0.6145], ["O", "1a", 0.0407, 0.7251, 0.8386], ["O", "1a", 0.056, 0.2261, 0.1351], ["O", "1a", 0.2767, 0.1065, 0.848], ["O", "1a", 0.2909, 0.6099, 0.1299], ["O", "1a", 0.3264, 0.6326, 0.5183], ["O", "1a", 0.6609, 0.3451, 0.8401], ["O", "1a", 0.6753, 0.992, 0.13], ["O", "1a", 0.785, 0.703, 0.5422], ["O", "1a", 0.8609, 0.1721, 0.518]], "relaxed_in": "r²SCAN+rVV10", "starting_structure": "a measured one from the Crystallography Open Database"}, "ground_state": {"method": "r²SCAN+rVV10", "program": "dft", "energy_above_hull_meV_per_atom": 10, "band_gap_eV": 5.76, "magnetic_order": "none"}, "notes_on_the_results": {"notes": ["With 2% less and more volume (steps of 0.02 in ln V), and the shape and atoms relaxed, the pressure changes by +1.30 and −1.23 GPa, which is a bulk modulus of 63.2 GPa. Each 1% of volume changes a by 0.24%, b by 0.24% and c by 0.34%, and the angles too.", "The r²SCAN+rVV10 gap changes by +51 meV when squeezed and by −47 meV when stretched, so dE/d ln V is −2.46 eV and dE/dP is 38.9 meV per GPa.", "The least direct gap changes by +65 meV when squeezed and by −61 meV when stretched, so its dE/d ln V is −3.17 eV and its dE/dP is 50.2 meV per GPa."]}, "run_times": {"this_property": ["r²SCAN+rVV10 relaxation in a fixed cell, 11 runs (17 atoms, 280 k-points): from 17 s (1 step) to 46 s (6 steps) on 16 vCPUs (AMD EPYC), summing to 6.8 min.", "r²SCAN+rVV10 single point with band energies, 3 runs (17 atoms, 75 k-points, bands at 86 k-points): 8 to 11 s each on 16 vCPUs (AMD EPYC), summing to 28 s.", "Together these used 1.9 vCPU-hours."]}}